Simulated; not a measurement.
{"formula": "HAsTeO5", "space_group": "P2_1/c", "property": "band gap under pressure", "method": {"name": "r²SCAN+rVV10, from cells of slightly less and more volume with the shape and atoms relaxed, at 0 K", "program": "dft", "known_error": "In our tests of r²SCAN on nine mostly stiff crystals without moments, the gap's dE/d ln V was on average 1.0 eV from the measured one and its dE/dP 7 meV per GPa, though a soft crystal's error per GPa can be many times that."}, "notes": ["Its molecules, chains or layers are only weakly bound to one another, so the modulus, and any slope per GPa, is rough.", "The slopes leave out spin–orbit coupling, which can change them.", "The remaining notes are on the crystal's structure and ground state.", "The gap in r²SCAN+rVV10 is typically 20 to 30% too narrow, by our tests."], "caution": "Some of these results are doubtful; see the notes after them.", "structure": {"cell": {"a": 6.237, "b": 4.695, "c": 13.865, "beta": 93.67}, "sites": [["H", "4e", 0.2519, 0.1035, 0.4442], ["As", "4e", 0.1462, 0.6644, 0.3863], ["Te", "4e", 0.3574, 0.6498, 0.6763], ["O", "4e", 0.1065, 0.0723, 0.0937], ["O", "4e", 0.1364, 0.6719, 0.7751], ["O", "4e", 0.2349, 0.5937, 0.9716], ["O", "4e", 0.3155, 0.1123, 0.8964], ["O", "4e", 0.4327, 0.229, 0.2116]], "relaxed_in": "r²SCAN+rVV10", "starting_structure": "a calculated one from the Materials Project"}, "values": {"gap_slope_with_pressure_meV_per_GPa": 3.6, "gap_slope_with_log_volume_eV": -0.14, "least_direct_gap_slope_with_log_volume_eV": -0.69, "hydrostatic_bulk_modulus_GPa": 39.6}, "ground_state": {"method": "r²SCAN+rVV10", "program": "dft", "energy_above_hull_meV_per_atom": 0, "band_gap_eV": 3.97, "band_gap_with_spin_orbit_eV": 3.92, "magnetic_order": "none"}, "notes_on_the_results": {"notes": ["With 2% less and more volume (steps of 0.02 in ln V), and the shape and atoms relaxed, the pressure changes by +0.86 and −0.72 GPa, which is a bulk modulus of 39.6 GPa. Each 1% of volume changes a by 0.27%, b by 0.31% and c by 0.43%, and the angles too.", "The r²SCAN+rVV10 gap changes by +3 meV when squeezed and by −2 meV when stretched, so dE/d ln V is −0.14 eV and dE/dP is 3.6 meV per GPa.", "The least direct gap changes by +14 meV when squeezed and by −14 meV when stretched, so its dE/d ln V is −0.69 eV and its dE/dP is 17.4 meV per GPa.", "A slope of under 1 eV in the volume is within the method's error, so even its sign is unsure.", "The remaining notes are on the crystal's structure and ground state.", "Learned potentials relaxed some other structures of this formula and put them higher, and DFT didn't calculate them, so one may still be lower."]}, "run_times": {"this_property": ["r²SCAN+rVV10 relaxation in a fixed cell, 9 runs (32 atoms, 100 k-points): from 31 s (2 steps) to 2.1 min (9 steps) on 16 vCPUs (Intel Xeon), summing to 13 min.", "r²SCAN+rVV10 single point with band energies, 3 runs (32 atoms, 24 k-points): from 12 s (bands at 45 k-points) to 29 s (bands at 54 k-points) on 16 vCPUs (Intel Xeon), summing to 59 s.", "Together these used 3.7 vCPU-hours."]}}